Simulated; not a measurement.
{"formula": "RaLaZnRuO6", "space_group": "Cm", "property": "band gap", "method": {"name": "HSE06, without phonons or spin–orbit coupling", "program": "dft", "known_error": "In our one test on a magnet of a 4d or 5d metal HSE06's gap was about 2 eV wider than the measured one, and in 44 magnetic insulators of 3d metals it missed by 0.7 eV on average."}, "notes": ["Whether the gap is direct is judged in the zone of the magnetic cell, which is twice as large as the crystal's primitive cell and folds its bands.", "Excitations within a partly filled d shell can absorb light far below this gap.", "Spin–orbit coupling, which is left out, may change this gap.", "The remaining notes are on the crystal's structure and ground state.", "Nearly all the compounds of Ra from which the hull is built are copies of like elements' compounds, so a missing competing phase is likelier than usual.", "The magnetic orders were compared without spin–orbit coupling, which is strong on Ru, and can change which is lowest.", "r²SCAN can choose the wrong magnetic order, or give one to a crystal that really has none."], "structure": {"cell": {"a": 9.814, "b": 5.715, "c": 5.728, "beta": 125.33}, "sites": [["Ra", "2a", 0, 0, 0], ["La", "2a", 0.4991, 0, 0.511], ["Zn", "2a", 0.7472, 0, 0.2494], ["Ru", "2a", 0.2489, 0, 0.7468], ["O", "2a", 0.0087, 0, 0.4736], ["O", "2a", 0.4906, 0, 0.0718], ["O", "4b", 0.2179, 0.2583, 0.9389], ["O", "4b", 0.2836, 0.2273, 0.5254]], "relaxed_in": "r²SCAN", "starting_structure": "a guess, made by putting other elements into another crystal's structure, with its cell estimated from like compounds, by learned potentials and a fit to DFT's volumes"}, "values": {"band_gap_eV": 2.59, "gap_type": "indirect", "least_direct_gap_eV": 2.62, "band_gap_with_spin_orbit_eV": null}, "ground_state": {"method": "r²SCAN", "program": "dft", "energy_above_hull_meV_per_atom": 54, "band_gap_eV": 1.36, "band_gap_with_spin_orbit_eV": 1.25, "magnetic_order": "antiferromagnetic"}, "notes_on_the_results": {"notes": ["HSE06 with spin–orbit coupling isn't set up here for magnets. The change that the coupling makes in r²SCAN would leave a gap of 2.48 eV, but what it does to this partly filled shell there needn't hold in HSE06."]}, "run_times": {"this_property": ["HSE06 single point with band energies (20 atoms, 36 k-points, bands at 10 k-points, spin-polarised): 44 s on 32 vCPUs (AMD EPYC)."]}}